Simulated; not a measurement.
{"formula": "C12H24N10O8Zn", "space_group": "P-1", "property": "refractive index and optical absorption", "method": {"name": "r²SCAN+rVV10 by independent particles, moved to HSE06's gap, without excitons, local fields, phonons or spin–orbit coupling", "program": "dft", "known_error": "In our tests on three crystals of molecules or rare-gas atoms the refractive index was 6 to 9% too high, partly because their relaxed cells are denser than the measured ones."}, "notes": ["Local fields, which are strong in a molecule or a molecular ion, would lower the index most along its bonds, and can halve the birefringence, though they hardly changed a carbonate's.", "The onsets rest on HSE06's gap, which is too narrow in such crystals, and leave out excitons, which lower a real edge and so take back much of that error, or reverse it. In our two tests, that gap lay 0.3 and 0.4 eV above the measured edge of absorption.", "Coordinates of k are in the reciprocal axes of the conventional cell.", "The remaining notes are on the crystal's structure and ground state.", "In a crystal of molecules, the gap in r²SCAN+rVV10 was typically 35 to 45% narrower than by G₀W₀ in our tests."], "structure": {"cell": {"a": 7.873, "b": 8.583, "c": 8.542, "alpha": 84.44, "beta": 65.41, "gamma": 70.35}, "sites": [["Zn", "1a", 0, 0, 0], ["C", "2i", 0.0036, 0.1617, 0.2939], ["C", "2i", 0.0387, 0.7788, 0.5438], ["C", "2i", 0.0964, 0.292, 0.4743], ["C", "2i", 0.2068, 0.794, 0.406], ["C", "2i", 0.2675, 0.9242, 0.6042], ["C", "2i", 0.3228, 0.8665, 0.4382], ["O", "2i", 0.0965, 0.7554, 0.0543], ["O", "2i", 0.2959, 1.0008, 0.9336], ["O", "2i", 0.3476, 0.5122, 0.8037], ["O", "2i", 0.4174, 0.2448, 0.993], ["N", "2i", 0.0908, 0.3341, 0.6235], ["N", "2i", 0.1049, 0.9117, 0.7368], ["N", "2i", 0.2418, 0.3904, 0.5801], ["N", "2i", 0.2482, 0.3211, 0.3414], ["N", "2i", 0.3353, 0.3829, 0.4118], ["H", "2i", 0.033, 0.71, 0.1671], ["H", "2i", 0.1317, 0.1723, 0.1842], ["H", "2i", 0.1788, 0.6659, 0.964], ["H", "2i", 0.2455, 0.7504, 0.2767], ["H", "2i", 0.3035, 0.4735, 0.7262], ["H", "2i", 0.3324, 0.0951, 0.9504], ["H", "2i", 0.3536, 0.9815, 0.6353], ["H", "2i", 0.3756, 0.9046, 0.9728], ["H", "2i", 0.3504, 0.2859, 0.1157], ["H", "2i", 0.4018, 0.3433, 0.9235], ["H", "2i", 0.455, 0.8796, 0.3346], ["H", "2i", 0.4592, 0.5495, 0.7258]], "relaxed_in": "r²SCAN+rVV10", "starting_structure": "a measured one from the Crystallography Open Database"}, "values": {"refractive_index_at_long_wavelengths": 1.71, "electronic_permittivity": 2.92, "refractive_index_at_589_nm": 1.75, "refractive_index_at_589_nm_by_polarisation": {"at 45° from b": 1.5, "nearly perpendicular to the ab plane": 1.79, "at 26° from a": 1.94}, "birefringence_at_long_wavelengths": 0.38, "birefringence_at_589_nm": 0.437, "abbe_number": 22, "onset_of_direct_absorption_at_1_per_μm_eV": 4.21, "onset_above_band_gap_eV": 0.01, "onset_of_direct_absorption_at_10_per_μm_eV": 4.22, "direct_absorption_at_589_nm_per_μm": 0, "efficiency_of_an_ideal_solar_cell_0.5_μm_thick_by_direct_absorption_percent": 0.0}, "ground_state": {"method": "r²SCAN+rVV10", "program": "dft", "energy_above_hull_meV_per_atom": 182, "magnetic_order": "none"}, "notes_on_the_results": {"notes": ["Every transition is moved up by 0.76 eV, which makes the least direct gap 4.21 eV, as in HSE06. That is also its band gap, to within 0.02 eV.", "The transition across r²SCAN+rVV10's least direct gap, at the zone-boundary point k = (0.5, 0, 0.5), is allowed: its Kane energy 2|p|²/m is 1.70 eV, as a mean over polarisations.", "Some polarisation reaches 1 per μm at 4.21 eV, and at 4.66 eV all of them do, a spread of 0.45 eV. The first polarisation lies at 33° from a and the last at 51° from c, 82° apart.", "Up to 11 eV, the mean ε₂, smoothed by 0.1 eV, has 6 peaks, of which the lowest in energy and the most prominent are 1.9 at 4.5 eV, 2.5 at 6.0 eV, 1.7 at 7.4 eV and 1.3 at 8.1 eV.", "The remaining notes are on the crystal's structure and ground state.", "Its volume ends 5% smaller than in the measured structure from which it began. The calculation leaves out thermal and zero-point expansion."]}, "run_times": {"this_property": ["HSE06 single point with band energies (55 atoms, 12 k-points, bands at 8 k-points): 29 s on 16 vCPUs (AMD EPYC).", "r²SCAN+rVV10 single point with independent-particle optics (55 atoms, 48 k-points, 216 bands, k·p interpolation between the k-points): 67 s on 16 vCPUs (Intel Xeon).", "r²SCAN+rVV10 single point with independent-particle optics (55 atoms, 48 k-points, 1 k-point for the optics, 75 empty bands): 53 s on 16 vCPUs (Intel Xeon).", "Together these used 40 vCPU-minutes."]}}